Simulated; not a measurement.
{"material": "amorphous Al₆₂Ta₃₁Zr₇ oxide", "family": "optical oxide films and glasses", "design": {"base": "Al", "second": "Zr", "second_percent": 7, "third": "Ta", "third_percent": 31, "fourth": null, "fourth_percent": 0}, "nominal_atomic_percent": {"Al": 21.79, "O": 64.85, "Ta": 10.9, "Zr": 2.46}, "method": "One cell of this glass, which learned potentials quenched from the melt and DFT then relaxed. One cell's values scatter about the glass's. Springs kept the hot anions from pairing. So fast a quench leaves more disorder than a real glass has, and the composition may really crystallise or unmix. VASP then calculated the cells in r²SCAN+rVV10 at one k-point, without spin. A cell counts as relaxed if no force is over 0.15 eV/Å. A learned potential proposes how the ions follow a strain or a field, and directions in which it slides are pinned. That can leave one cell's modulus a fifth too high. The moduli are Voigt's averages, an upper bound. Neighbours are counted within 1.32 times the cation's usual distance to its three nearest anions, and their means are over the cations. The mean bond length averages each kind of bond's median. The formation energy is from the elements' crystals and molecules, whose runs had their own cutoff and k-meshes, with no correction. The electrons' responses are plain r²SCAN's. The spectrum is of independent electrons on a finer mesh, with the empty bands raised by HSE06's shift. Tauc's line is fitted where α is 30,000 to 200,000 per cm, and no gap is given where it ends well below the cells' lowest transitions. The index is at 633 nm, from ε∞ in a finite field, with that spectrum's dispersion.", "check_against_measurements": {"summary": "Against measurements on dense films and bulk glasses of oxides and oxynitrides, this method's mean error, and its root-mean-square error in a change, were: density 1% low and 5% (45 cases); Young's modulus 18% low and 21% (29 cases); index 1% high and 3% (34 cases); dielectric constant κ 3% low and 37% (76 cases); Tauc gap 13% low and 23% (31 cases, and 1 with no value). Over amorphous materials of all sorts, they were 1% high and 2% for 50 bond lengths, and 1% high and 13% for 53 coordination numbers. No formation energy or thermal conductivity was compared.", "properties": {"density": {"bar": "met", "least_change_taken_as_resolved": "12%"}, "Young's modulus": {"bar": "missed, with an error in a change of 21% (23% among films), against a bar of 11% and 64% for predicting no change", "least_change_taken_as_resolved": "26%"}, "refractive index": {"bar": "missed, with an error in a change of 4.1% among films, against a bar of 3.5% and 19% for predicting no change", "least_change_taken_as_resolved": "7%"}, "dielectric constant κ": {"bar": "missed, with an error in a change of 37% (45% among films), against a bar of 15% and 90% for predicting no change", "least_change_taken_as_resolved": "57%"}, "Tauc gap": {"bar": "missed, with an error in a change of 23%, against a bar of 9% and 39% for predicting no change", "least_change_taken_as_resolved": "26%"}, "mean bond length": {"bar": "missed, with an error in a change of 2.7% among films, against a bar of 2% and 22% for predicting no change", "least_change_taken_as_resolved": "4%"}, "mean coordination number": {"bar": "missed, with an error in a change of 13% (15% among films), against a bar of 10% and 69% for predicting no change", "least_change_taken_as_resolved": "17%"}}}, "atoms_in_the_cell": {"Al": 21, "O": 63, "Ta": 11, "Zr": 2}, "density_g_per_cm3": 5.148, "youngs_modulus_gpa": 106.262, "mean_coordination": 4.882, "mean_bond_length_angstrom": 1.879, "formation_energy_ev_per_atom": -3.176, "static_dielectric_constant": 11.541, "refractive_index": 1.838, "tauc_gap_ev": 5.325, "bulk_modulus_gpa": 86.516, "shear_modulus_gpa": 41.018, "electronic_dielectric_constant": 3.289, "hse06_gap_between_levels_at_gamma_ev": 4.893, "failures": [], "structure_from_the_learned_potential": {"cubic_cell_side_angstrom": 10.656, "positions_angstrom": {"Al": [[6.813, 3.641, 5.295], [5.003, 0.068, 0.509], [4.3, 8.908, 8.375], [2.788, 0.855, 8.916], [3.786, 2.362, 0.931], [8.093, 0.403, 4.836], [10.114, 9.087, 5.727], [9.148, 4.769, 10.086], [6.017, 4.408, 10.42], [3.666, 1.022, 3.568], [8.917, 9.967, 10.282], [1.41, 2.339, 4.653], [9.472, 3.348, 5.921], [7.521, 0.013, 2.231], [7.406, 7.785, 4.651], [9.184, 2.548, 3.221], [4.403, 7.261, 5.586], [1.497, 4.331, 0.027], [2.385, 9.085, 4.306], [7.241, 2.075, 10.501], [5.464, 10.035, 5.216]], "O": [[5.372, 9.92, 9.431], [3.754, 6.494, 1.926], [9.052, 1.208, 10.383], [10.269, 7.695, 2.437], [7.672, 3.816, 10.155], [8.623, 9.57, 1.349], [4.231, 5.775, 4.614], [0.344, 9.551, 7.324], [3.217, 5.046, 7.096], [6.874, 0.211, 6.136], [9.338, 4.716, 3.464], [2.029, 2.707, 0.451], [8.993, 0.676, 3.169], [2.23, 3.778, 5.303], [1.741, 8.338, 0.013], [3.702, 3.679, 2.312], [1.138, 5.48, 1.255], [10.598, 3.773, 10.038], [8.129, 4.537, 6.122], [8.011, 9.856, 8.756], [8.672, 9.025, 4.557], [9.044, 5.917, 8.75], [3.959, 7.646, 9.762], [10.55, 4.787, 6.44], [2.695, 7.732, 5.387], [9.009, 5.573, 1.04], [7.475, 6.633, 3.341], [7.997, 2.368, 4.87], [6.261, 4.337, 3.767], [1.978, 1.337, 3.407], [3.479, 2.061, 7.838], [3.824, 10.121, 4.432], [4.93, 9.922, 7.014], [2.692, 9.743, 8.521], [5.57, 3.682, 6.484], [6.607, 10.561, 3.736], [6.706, 0.619, 0.786], [4.702, 9.172, 1.265], [10.357, 7.298, 6.144], [0.985, 1.079, 9.05], [0.509, 0.098, 1.061], [0.672, 9.501, 4.485], [4.414, 1.091, 2.018], [1.607, 6.931, 8.089], [5.358, 2.885, 0.181], [2.197, 8.819, 2.557], [1.157, 5.907, 4.008], [4.489, 7.389, 7.351], [5.477, 5.315, 9.074], [9.495, 0.174, 5.969], [4.231, 2.024, 4.937], [6.014, 5.278, 1.346], [10.392, 2.704, 4.563], [5.701, 8.259, 4.913], [7.685, 7.15, 6.29], [2.827, 5.0, 9.859], [3.648, 0.924, 10.396], [7.842, 3.08, 2.115], [10.369, 2.631, 1.869], [1.44, 1.395, 6.204], [6.698, 1.69, 8.816], [9.62, 2.396, 7.389], [10.124, 8.826, 9.704]], "Ta": [[9.051, 6.082, 6.91], [3.831, 6.023, 8.696], [0.072, 0.919, 7.279], [10.632, 5.913, 2.596], [1.109, 8.553, 8.878], [4.63, 5.105, 2.902], [3.799, 3.151, 6.375], [7.702, 4.999, 2.37], [3.241, 8.094, 1.123], [6.542, 0.051, 8.057], [0.206, 1.794, 0.343]], "Zr": [[1.583, 5.849, 5.96], [10.448, 9.657, 2.59]]}}, "structure_relaxed_by_dft": {"cubic_cell_side_angstrom": 10.652, "positions_angstrom": {"Al": [[6.812, 3.638, 5.302], [5.001, 0.064, 0.511], [4.307, 8.905, 8.373], [2.789, 0.848, 8.91], [3.785, 2.359, 0.93], [8.091, 0.416, 4.841], [10.11, 9.083, 5.729], [9.145, 4.771, 10.079], [6.006, 4.408, 10.406], [3.66, 1.016, 3.562], [8.916, 9.973, 10.285], [1.408, 2.328, 4.652], [9.468, 3.356, 5.916], [7.525, 0.023, 2.238], [7.404, 7.782, 4.642], [9.188, 2.55, 3.22], [4.406, 7.253, 5.578], [1.506, 4.333, 0.019], [2.383, 9.078, 4.301], [7.235, 2.08, 10.509], [5.464, 10.038, 5.212]], "O": [[5.373, 9.916, 9.435], [3.749, 6.49, 1.949], [9.048, 1.216, 10.389], [10.258, 7.692, 2.437], [7.668, 3.822, 10.165], [8.636, 9.585, 1.357], [4.246, 5.755, 4.629], [0.351, 9.549, 7.314], [3.224, 5.041, 7.089], [6.87, 0.217, 6.136], [9.321, 4.707, 3.467], [2.037, 2.71, 0.448], [8.994, 0.683, 3.18], [2.225, 3.777, 5.29], [1.728, 8.33, 0.016], [3.69, 3.662, 2.319], [1.15, 5.492, 1.237], [10.601, 3.779, 10.029], [8.122, 4.541, 6.115], [8.009, 9.872, 8.761], [8.673, 9.019, 4.557], [9.049, 5.922, 8.758], [3.96, 7.652, 9.764], [10.543, 4.79, 6.441], [2.698, 7.715, 5.365], [9.013, 5.564, 1.038], [7.461, 6.624, 3.337], [8.0, 2.369, 4.877], [6.269, 4.319, 3.764], [1.967, 1.312, 3.409], [3.483, 2.061, 7.846], [3.822, 10.113, 4.425], [4.922, 9.927, 7.012], [2.693, 9.734, 8.519], [5.566, 3.68, 6.486], [6.608, 10.565, 3.741], [6.705, 0.618, 0.789], [4.691, 9.167, 1.273], [10.358, 7.298, 6.136], [0.991, 1.073, 9.054], [0.515, 0.102, 1.059], [0.675, 9.496, 4.492], [4.414, 1.086, 2.017], [1.626, 6.919, 8.086], [5.352, 2.885, 0.18], [2.178, 8.827, 2.553], [1.134, 5.895, 3.997], [4.477, 7.395, 7.341], [5.493, 5.329, 9.062], [9.493, 0.174, 5.967], [4.216, 2.011, 4.936], [6.0, 5.264, 1.342], [10.392, 2.711, 4.562], [5.702, 8.258, 4.91], [7.677, 7.147, 6.282], [2.851, 4.988, 9.863], [3.646, 0.917, 10.392], [7.836, 3.058, 2.11], [10.374, 2.652, 1.873], [1.445, 1.398, 6.206], [6.691, 1.705, 8.821], [9.614, 2.399, 7.383], [10.12, 8.841, 9.693]], "Ta": [[9.048, 6.083, 6.911], [3.833, 6.026, 8.691], [0.067, 0.92, 7.283], [10.615, 5.904, 2.569], [1.11, 8.548, 8.87], [4.628, 5.088, 2.901], [3.79, 3.151, 6.377], [7.693, 4.983, 2.368], [3.234, 8.083, 1.123], [6.533, 0.067, 8.057], [0.212, 1.801, 0.346]], "Zr": [[1.583, 5.843, 5.942], [10.461, 9.654, 2.597]]}}, "run_times": ["melt and quench on the learned potential PET-MAD-S 1.6 (with VASP's single points, to correct its pressure), 6 runs (97 to 102 atoms): 6,745 to 8,359 s each on 4 vCPUs (AMD EPYC).", "r²SCAN+rVV10 relaxation in VASP, 6 runs (97 to 102 atoms): 188 to 1,429 s each on 16 vCPUs (AMD EPYC, Intel Xeon).", "r²SCAN response to a field in VASP, 4 runs (97 to 100 atoms): 1,382 to 2,753 s each on 16 vCPUs (AMD EPYC).", "r²SCAN+rVV10 force constants in VASP, 4 runs (97 to 100 atoms): 483 to 793 s each on 16 vCPUs (AMD EPYC).", "r²SCAN+rVV10 elastic constants in VASP, 6 runs (97 to 102 atoms): 790 to 1,175 s each on 16 vCPUs (AMD EPYC, Intel Xeon).", "HSE06 levels in VASP, 4 runs (97 to 100 atoms): 114 to 159 s each on 16 vCPUs (Intel Xeon).", "r²SCAN optical spectrum in VASP, 4 runs (97 to 100 atoms): 430 to 544 s each on 16 vCPUs (AMD EPYC, Intel Xeon)."]}